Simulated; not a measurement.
{"formula": "Ba2PtZn2", "space_group": "C2/m", "property": "relaxed structure and formation energy", "method": {"name": "r²SCAN", "program": "our DFT code", "known_error": "On alloys and other crystals with few anions or none in our tests, it missed measured formation enthalpies by 0.05 eV per atom and volumes by 1.5% on average. Its competing phases and elements may have used any of our builds. Put on one zero, their energies agreed within 0.13 meV per atom in nine of ten, but about one magnetic run in fifty ended in another state."}, "notes": ["A learned potential took the relaxation's first steps, and DFT finished it. No distortion of lower symmetry was looked for, except any that an order of spins or orbitals brings, so the crystal may be unstable against one.", "The values with spin–orbit coupling rest on a further run, with no atom moved. All the others leave it out. In our tests on six compounds, our DFT code and VASP differed by 0.01 eV per atom on average in the coupling's effect on the formation energy.", "The hull is built from a list of measured and predicted phases of these elements, in the same method. Most of those were relaxed by a learned potential and then loosely by DFT, which in a few left the potential's cell as it was.", "In our tests the cohesive energies of 22 transition metals missed by 0.4 eV per atom on average, and a compound carries its elements' errors in proportion.", "The states at the Fermi level are averaged over about 0.1 eV.", "A label such as Ba1 counts that element's sites, in the structure's order.", "The formation energy is relative to bcc Ba, fcc Pt and hcp Zn.", "Our list of phases has no other structure of this formula, so none was compared."], "values": {"formation_energy_eV_per_atom": -0.514, "energy_above_hull_meV_per_atom": 32, "cohesive_energy_eV_per_atom": 3.05, "band_gap_eV": 0.0, "states_at_fermi_level_per_eV_per_atom": 0.56, "unenhanced_sommerfeld_coefficient_mJ_per_K2_per_mol_of_atoms": 1.31, "density_g_per_cm3": 6.68, "volume_Å3_per_atom": 29.88, "magnetic_order": "none", "formation_energy_with_spin_orbit_eV_per_atom": -0.496, "band_gap_with_spin_orbit_eV": 0.0, "states_at_fermi_level_with_spin_orbit_per_eV_per_atom": 0.55, "dimensions_of_bonding": 3, "is_polar": false, "nearest_neighbours_Å": {"Pt–Zn": 2.56, "Ba–Pt": 3.31}, "neighbours": {"Ba1": "2 Pt at 3.31 Å and 6 Zn at 3.33 to 3.63 Å", "Ba2": "4 Pt (2 at 3.36, 1 at 3.57 and 1 at 3.62 Å) and 7 Zn at 3.42 to 3.53 Å", "Pt": "3 Zn (1 at 2.56 and 2 at 2.58 Å) and 6 Ba at 3.31 to 3.62 Å", "Zn1": "2 Pt at 2.58 Å, 1 Zn at 2.71 Å and 6 Ba at 3.34 to 3.49 Å", "Zn2": "1 Pt at 2.56 Å, 7 Ba at 3.33 to 3.63 Å and 1 Zn at 3.54 Å"}, "lowest_mixture_of_other_formulas": [{"formula": "Ba2PtZn", "space_group": "R3m", "share_of_atoms": 0.64, "formation_energy_eV_per_atom": -0.618, "structure_is_from": "Alexandria"}, {"formula": "BaZn5", "space_group": "Cmcm", "share_of_atoms": 0.24, "formation_energy_eV_per_atom": -0.26, "structure_is_from": "the Materials Project"}, {"formula": "BaPtZn", "space_group": "P6_3/mmc", "share_of_atoms": 0.12, "formation_energy_eV_per_atom": -0.738, "structure_is_from": "OQMD"}], "energy_above_that_mixture_meV_per_atom": 32}, "structure": {"cell": {"a": 12.122, "b": 4.372, "c": 12.293, "beta": 113.5}, "sites": [["Ba", "4i", 0.0881, 0, 0.3872], ["Ba", "4i", 0.2982, 0, 0.867], ["Pt", "4i", 0.4277, 0, 0.1834], ["Zn", "4i", 0.0359, 0, 0.9088], ["Zn", "4i", 0.3722, 0, 0.3641]], "relaxed_in": "r²SCAN", "before_relaxation": {"source": "a calculated one from the Alexandria database", "space_group": "C2/m", "cell": {"a": 12.207, "b": 4.433, "c": 12.397, "beta": 114.32}, "sites": [["Ba", "4i", 0.0902, 0, 0.3872], ["Ba", "4i", 0.2973, 0, 0.866], ["Pt", "4i", 0.4285, 0, 0.1841], ["Zn", "4i", 0.036, 0, 0.9088], ["Zn", "4i", 0.3742, 0, 0.3669]]}}, "notes_on_the_results": {"notes": ["The relaxed crystal is itself among the listed phases, one from Alexandria.", "No lower state came from starting with parallel or opposed spins."]}, "run_times": {"relaxation_and_ground_state": ["The learned potential PET-MAD, first guess at the structure, which DFT may not use (10 atoms): 8 s on 4 vCPUs (AMD EPYC).", "Our DFT code, r²SCAN single point, 4 runs (10 atoms): from 13 s (135 k-points, light settings) to 20 s (36 k-points, spin-polarised) on 4 vCPUs (AMD EPYC), summing to 71 s.", "Our DFT code, r²SCAN single point, 9 runs: from 12 s (10 atoms, 320 k-points) to 32 s (20 atoms, 64 k-points, spin-polarised, light settings) on 16 vCPUs (AMD EPYC), summing to 2.6 min.", "Our DFT code, r²SCAN relaxation (10 atoms, 135 k-points, 6 steps): 15 s on 16 vCPUs (AMD EPYC).", "Our DFT code, r²SCAN single point with band energies (10 atoms, 180 k-points, bands at 236 k-points): 19 s on 16 vCPUs (AMD EPYC).", "Our DFT code, r²SCAN single point with density of states (10 atoms, 100 k-points, 800-point k-mesh for the density of states): 19 s on 16 vCPUs (AMD EPYC).", "Our DFT code, r²SCAN+SOC single point with density of states (10 atoms, 100 k-points, 800-point k-mesh for the density of states): 65 s on 16 vCPUs (AMD EPYC).", "Together these used 78 vCPU-minutes."]}}